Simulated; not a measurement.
{"formula": "TlAcMn2O6", "space_group": "Imm2", "property": "orbital make-up of the electronic states", "method": {"name": "r²SCAN+U (U = 1.7 eV on Mn), with Löwdin's projections of the states", "program": "our DFT code", "known_error": "In our tests on eleven compounds of Cr to Ni, VASP's U, which acts on other orbitals than our DFT code's, gave the d states 1 to 9 points more of the valence edge, in one made the lowest empty state another band's, and moved the d states' centre up by up to 0.4 eV and the anion's p down by up to 0.6 in the five where those were compared, while another choice of orbitals often changes a share by 10 to 60% of itself."}, "notes": ["Our DFT code projects the states on free atoms' orbitals, made orthogonal by Löwdin's method, and our own script averages over energy, so counts and shares are approximate.", "A shell's centre is the mean energy of the middle 80% of its filled states, over all its element's atoms, and its marks are the means around their 10% and 90% points. Its count includes its share of the bonds, so a formally empty shell has one too.", "What a shell has below the lowest energy that is counted, as in the 2s bands of N, O and F, is left out, so its count can be short.", "Energies are from the Fermi level, and states are counted down to −12 eV, or −17 for Tl 6s. A shell may have gaps between its marks, so its centre is a mean and needn't be a level. Weight in a distant band can pull a mark far out, and the centre too.", "The U lowers the filled states of the shell that it acts on and raises the empty ones, so these figures depend on its size.", "Densities of states are of both spins, and are converged to about 5%, except beside narrow peaks and in dips. Those at the Fermi level are averaged over about 0.1 eV, so beside a steep edge they take in its tail.", "The rest of the states lies in shells that aren't named, such as most elements' outer s, or in no orbital, as between the atoms. Most metals' empty p shells aren't projected on, so their neighbours' counts and shares take in part of that weight.", "The d shell of Ac is wide enough to take in part of the neighbours' states, so its weight in the filled states and at the Fermi level can be too high.", "The f shell of Ac is empty in the free atom, so its count is mixed in from other states, and its weight in the filled states and at the Fermi level depends much on the projection.", "These states are calculated without spin–orbit coupling, which would split Tl 6p.", "The remaining notes are on the crystal's structure and ground state.", "r²SCAN+U can choose the wrong magnetic order, or give one to a crystal that really has none."], "caution": "The crystal's structure or ground state is in some doubt; see the notes after the results.", "values": {"filled_shells": {"Tl 6s": {"electrons_per_atom": 1.0, "centre_eV": -5.82, "lower_mark_eV": -7.6, "upper_mark_eV": -1.0}, "Tl 6p": {"electrons_per_atom": 0.7, "centre_eV": -4.3, "lower_mark_eV": -6.3, "upper_mark_eV": -2.4}, "Mn 3d": {"electrons_per_atom": 4.9, "centre_eV": -4.39, "lower_mark_eV": -6.4, "upper_mark_eV": -1.5}, "Ac 6d": {"electrons_per_atom": 1.1, "centre_eV": -4.41, "lower_mark_eV": -6.9, "upper_mark_eV": -2.4}, "Ac 5f": {"electrons_per_atom": 0.5, "centre_eV": -4.17, "lower_mark_eV": -7.1, "upper_mark_eV": -2.2}, "O 2p": {"electrons_per_atom": 4.9, "centre_eV": -3.83, "lower_mark_eV": -6.3, "upper_mark_eV": -2.0}}, "states_at_the_fermi_level_per_eV_per_atom": 0.18, "mean_states_per_eV_per_atom_in_ranges_from_the_fermi_level": {"−1.5 to 0 eV": 0.13, "−0.3 to 0 eV": 0.17, "0 to 0.3 eV": 0.2, "0 to 1.5 eV": 0.21}, "shares_at_the_fermi_level_percent": {"O 2p": 44, "Mn 3d": 27, "Tl 6s": 20, "Tl 6p": 2, "Ac 6d": 1, "the rest": 6}, "states_at_the_fermi_level_per_eV_per_atom_of_its_element": {"Tl 6s": 0.36, "Tl 6p": 0.03, "Mn 3d": 0.24, "Ac 6d": 0.015, "Ac 5f": 0.006, "O 2p": 0.13}}, "structure": {"cell": {"a": 5.572, "b": 7.816, "c": 5.512}, "sites": [["Tl", "2a", 0, 0, 0], ["Mn", "4d", 0, 0.2517, 0.4849], ["Ac", "2b", 0, 0.5, 0.9828], ["O", "2a", 0, 0, 0.5804], ["O", "2b", 0, 0.5, 0.4311], ["O", "8e", 0.2381, 0.2106, 0.2228]], "relaxed_in": "r²SCAN+U (U = 1.7 eV on Mn)", "starting_structure": "a calculated one from the Alexandria database"}, "ground_state": {"method": "r²SCAN+U", "program": "our DFT code", "energy_above_hull_meV_per_atom": 55, "magnetic_order": "ferromagnetic", "kind_of_order_is_decided_in_this_method": false}, "notes_on_the_results": {"notes": ["Within 1.5 eV of the Fermi level the density of states, per eV and atom and averaged over about 0.1 eV, is highest (0.27) at +0.90 eV. It stays above half of that from −0.93 to +1.18 eV. Within 1.5 eV of the Fermi level it is lowest (0.033) at the lower end of that range.", "The remaining notes are on the crystal's structure and ground state.", "The electrons with a U may settle in several states, and this is the lowest that a search found in this cell.", "The crystal comes out as a metal with its U, which suits insulators: a U favours moments, and an order of charges or orbitals that would open a gap can be missed."]}, "run_times": {"this_property": ["Our DFT code, r²SCAN+U single point with density of states (10 atoms, 9×9×9 k-mesh, 17×17×17 k-mesh for the density of states, spin-polarised): 4.8 min on 16 vCPUs (Intel Xeon)."]}}